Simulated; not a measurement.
{"formula": "Nb2NiPd", "space_group": "P4/mmm", "property": "electric field gradients and quadrupole couplings", "method": {"name": "r²SCAN", "program": "our DFT code", "known_error": "In our tests on 74 crystals, 83 quadrupole couplings of various elements lay typically 10% from the measured ones, and within 25% four times in five, though small ones can be far off."}, "notes": ["The gradients are for atoms at rest. Vzz is the tensor's principal value of largest size. A coupling is the size of eQVzz/h, for the isotope's tabulated quadrupole moment Q (Stone, IAEA, INDC(NDS)-0833, 2021).", "The gradient at Pd is what is left of large parts that cancel. In our repeats of gradients over 0.3 × 10²¹ V/m² that passed our other checks, our DFT code's and VASP's sizes differed by over a quarter at 3 of 36 sites of Pd and 12 of 55 of Pt.", "The gradient at Ni is less sure than the known error says. In our repeats of gradients over 0.3 × 10²¹ V/m² that passed our other checks, our DFT code's and VASP's sizes differed by over a quarter at 17 of 48 sites of Ni and 12 of 44 of Ir, against 4% of all others."], "caution": "Some of these results are doubtful; see the notes after them.", "values": {"sites": {"Nb": {"Vzz_1e21_V_per_m2": -2.15, "asymmetry": 0.12, "Vzz_axis": "along c", "isotope": "93Nb", "quadrupole_coupling_size_MHz": 16.6, "highest_NQR_line_MHz": 2.77}, "Ni": {"Vzz_1e21_V_per_m2": -1.42, "asymmetry": 0.0, "isotope": "61Ni", "quadrupole_coupling_size_MHz": 5.58, "highest_NQR_line_MHz": 2.79}, "Pd": {"Vzz_1e21_V_per_m2": -2.9, "asymmetry": 0.0, "isotope": "105Pd", "quadrupole_coupling_size_MHz": 46.3, "highest_NQR_line_MHz": 13.9}}}, "structure": {"cell": {"a": 3.886, "c": 4}, "sites": [["Nb", "2e", 0, 0.5, 0.5], ["Ni", "1a", 0, 0, 0], ["Pd", "1c", 0.5, 0.5, 0]], "relaxed_in": "r²SCAN", "starting_structure": "a calculated one from the Alexandria database"}, "ground_state": {"method": "r²SCAN", "program": "our DFT code", "energy_above_hull_meV_per_atom": 88, "magnetic_order": "none"}, "notes_on_the_results": {"notes": ["By Löwdin's projections, Nb's d orbitals hold 4.39 electrons, and dxy + dx²−y² − (dxz + dyz)/2 − dz² is +0.23, with z along the axis of Vzz. These counts move charge from anions to cations, so they compare only between sites with like neighbours, and to about 0.03 electron. A positive imbalance makes Vzz more positive, but uneven p orbitals, which aren't counted, often outweigh it.", "At Ni and Pd, a coarser mesh of k-points may change the gradient by up to a quarter, or by 0.04 × 10²¹ V/m² where it is small."]}, "run_times": {"this_property": ["Our DFT code, r²SCAN single point with electric field gradients (4 atoms, 16,758 k-points): 26 s on 16 vCPUs (Intel Xeon).", "Our DFT code, r²SCAN single point with electric field gradients (4 atoms, 6,300 k-points): 27 s on 4 vCPUs (Intel Xeon).", "Our DFT code, r²SCAN single point (4 atoms, 3,528 k-points): 43 s on 4 vCPUs (Intel Xeon).", "Together these used 12 vCPU-minutes."]}}